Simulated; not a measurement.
{"formula": "SrPd3Te", "space_group": "I4mm", "property": "orbital make-up of the electronic states", "method": {"name": "r²SCAN, with Löwdin's projections of the states", "program": "our DFT code", "known_error": "In our tests on 61 crystals, our DFT code and VASP agreed within 0.05 eV on a centre and 1 point on a share nine times in ten, but another choice of orbitals often changes a share by 10 to 60% of itself, and typically moves a centre by 0.1 eV, or by 0.3 for an early metal's d and 0.7 for a metal's p."}, "notes": ["Our DFT code projects the states on free atoms' orbitals, made orthogonal by Löwdin's method, and our own script averages over energy, so counts and shares are approximate.", "A shell's centre is the mean energy of the middle 80% of its filled states, over all its element's atoms, and its marks are the means around their 10% and 90% points. Its count includes its share of the bonds, so a formally empty shell has one too.", "Energies are from the Fermi level, and states are counted down to −12 eV, or −17 for Te 5s and Te 5p. A shell may have gaps between its marks, so its centre is a mean and needn't be a level. Weight in a distant band can pull a mark far out, and the centre too.", "Densities of states are of both spins, and are converged to about 5%, except beside narrow peaks and in dips. Those at the Fermi level are averaged over about 0.1 eV, so beside a steep edge they take in its tail.", "The rest of the states lies in shells that aren't named, such as most elements' outer s, or in no orbital, as between the atoms. Most metals' empty p shells aren't projected on, so their neighbours' counts and shares take in part of that weight.", "The empty d shell of Sr is projected on for the shares, and not for the counts.", "The d shell of Sr is wide enough to take in part of the neighbours' states, so its weight at the Fermi level can be too high.", "These states are calculated without spin–orbit coupling, which would split Te 5p."], "values": {"filled_shells": {"Pd 4d": {"electrons_per_atom": 9.4, "centre_eV": -2.67, "lower_mark_eV": -4.3, "upper_mark_eV": -1.2}, "Te 5s": {"electrons_per_atom": 1.7, "centre_eV": -12.68, "lower_mark_eV": -12.9, "upper_mark_eV": -7.5}, "Te 5p": {"electrons_per_atom": 4.4, "centre_eV": -4.41, "lower_mark_eV": -5.8, "upper_mark_eV": -0.6}}, "states_at_the_fermi_level_per_eV_per_atom": 0.78, "mean_states_per_eV_per_atom_in_ranges_from_the_fermi_level": {"−1.5 to 0 eV": 0.85, "−0.3 to 0 eV": 0.7, "0 to 0.3 eV": 0.62, "0 to 1.5 eV": 0.35}, "shares_at_the_fermi_level_percent": {"Pd 4d": 45, "Te 5p": 22, "Sr 4d": 12, "Te 5s": 2, "the rest": 19}, "states_at_the_fermi_level_per_eV_per_atom_of_its_element": {"Sr 4d": 0.48, "Pd 4d": 0.58, "Te 5s": 0.088, "Te 5p": 0.87}}, "structure": {"cell": {"a": 4.446, "c": 10.999}, "sites": [["Sr", "2a", 0, 0, 0], ["Pd", "2a", 0, 0, 0.4071], ["Pd", "4b", 0, 0.5, 0.2631], ["Te", "2a", 0, 0, 0.6389]], "relaxed_in": "r²SCAN", "starting_structure": "a calculated one from the Alexandria database"}, "ground_state": {"method": "r²SCAN", "program": "our DFT code", "energy_above_hull_meV_per_atom": 175, "magnetic_order": "none"}, "notes_on_the_results": {"notes": ["Within 1.5 eV of the Fermi level the density of states, per eV and atom and averaged over about 0.1 eV, is highest (1.65) at the lower end of that range. Within 1.5 eV of the Fermi level it is lowest (0.15) at +0.70 eV."]}, "run_times": {"this_property": ["Our DFT code, r²SCAN single point with density of states, 2 runs (5 atoms, 9×9×9 k-mesh, 16×16×16 k-mesh for the density of states): 1.8 to 2.2 min each on 4 vCPUs (Intel Xeon).", "Of these, the runs added for the analysis of the shells (methods run: r²SCAN) used 8.9 vCPU-minutes.", "Of these, the runs added for the analysis of the Fermi level (methods run: r²SCAN) used 7.3 vCPU-minutes.", "A calculation may also rest on runs that weren't added for it."]}}